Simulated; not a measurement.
{"formula": "Cr2Ni5Ir2", "space_group": "P-1", "property": "orbital make-up of the electronic states", "method": {"name": "r²SCAN, with Löwdin's projections of the states", "program": "our DFT code", "known_error": "In our tests on 61 crystals, our DFT code and VASP agreed within 0.05 eV on a centre and 1 point on a share nine times in ten, but another choice of orbitals often changes a share by 10 to 60% of itself, and typically moves a centre by 0.1 eV, or by 0.3 for an early metal's d and 0.7 for a metal's p."}, "notes": ["Our DFT code projects the states on free atoms' orbitals, made orthogonal by Löwdin's method, and our own script averages over energy, so counts and shares are approximate.", "A shell's centre is the mean energy of the middle 80% of its filled states, over all its element's atoms, and its marks are the means around their 10% and 90% points. Its count includes its share of the bonds, so a formally empty shell has one too.", "Energies are from the Fermi level, and states are counted down to −12 eV, or −17 for Cr 3d. A shell may have gaps between its marks, so its centre is a mean and needn't be a level. Weight in a distant band can pull a mark far out, and the centre too.", "Densities of states are of both spins, and are converged to about 5%, except beside narrow peaks and in dips. Those at the Fermi level are averaged over about 0.1 eV, so beside a steep edge they take in its tail.", "The rest of the states lies in shells that aren't named, such as most elements' outer s, or in no orbital, as between the atoms. Most metals' empty p shells aren't projected on, so their neighbours' counts and shares take in part of that weight.", "These states are calculated without spin–orbit coupling, which would split Ir 5d.", "The remaining notes are on the crystal's structure and ground state.", "r²SCAN puts the magnetic metals Cr, Fe and Co too low in energy beside many of their compounds, so one that has been made can seem unstable, most of all where that element is among its competing phases.", "r²SCAN can give a metal moments that are too large, or that the real one lacks, and can choose the wrong order."], "values": {"filled_shells": {"Cr 3d": {"electrons_per_atom": 5.0, "centre_eV": -2.34, "lower_mark_eV": -5.0, "upper_mark_eV": -0.5}, "Ni 3d": {"electrons_per_atom": 8.8, "centre_eV": -2.06, "lower_mark_eV": -4.2, "upper_mark_eV": -0.6}, "Ir 5d": {"electrons_per_atom": 8.0, "centre_eV": -3.75, "lower_mark_eV": -5.6, "upper_mark_eV": -0.8}}, "states_at_the_fermi_level_per_eV_per_atom": 0.99, "mean_states_per_eV_per_atom_in_ranges_from_the_fermi_level": {"−1.5 to 0 eV": 1.63, "−0.3 to 0 eV": 1.3, "0 to 0.3 eV": 0.93, "0 to 1.5 eV": 0.74}, "shares_at_the_fermi_level_percent": {"Ni 3d": 54, "Ir 5d": 22, "Cr 3d": 18, "the rest": 6}, "states_at_the_fermi_level_per_eV_per_atom_of_its_element": {"Cr 3d": 0.79, "Ni 3d": 0.95, "Ir 5d": 0.98}}, "structure": {"cell": {"a": 4.419, "b": 4.447, "c": 5.726, "alpha": 82.79, "beta": 75.22, "gamma": 80.52}, "sites": [["Cr", "2i", 0.4412, 0.887, 0.2265], ["Ni", "1a", 0, 0, 0], ["Ni", "2i", 0.1071, 0.2265, 0.5522], ["Ni", "2i", 0.214, 0.4443, 0.1113], ["Ir", "2i", 0.3282, 0.672, 0.678]], "relaxed_in": "r²SCAN", "starting_structure": "a calculated one from the Alexandria database"}, "ground_state": {"method": "r²SCAN", "program": "our DFT code", "energy_above_hull_meV_per_atom": 93, "magnetic_order": "antiferromagnetic"}, "notes_on_the_results": {"notes": ["Within 1.5 eV of the Fermi level the density of states, per eV and atom and averaged over about 0.1 eV, is highest (1.94) at the lower end of that range. Within 1.5 eV of the Fermi level it is lowest (0.43) at +1.25 eV."]}, "run_times": {"this_property": ["Our DFT code, r²SCAN single point with density of states (18 atoms, 240 k-points, 1,485-point k-mesh for the density of states, spin-polarised): 3.7 min on 16 vCPUs (AMD EPYC)."]}}